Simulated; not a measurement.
{"series": "Ions by the loss of X from Si(OH)X3, in the gas", "what_changes": "the ligand X", "about": "These values are gathered from the members' own records, and the series may have further members that aren't given here. A pair of members is compared in the methods that have both. The methods disagree on it if two put it in opposite orders, each by more than any stated margin, and it's otherwise too close to tell if one is within that margin. Signs are counted likewise. A percentage is null where the mean size is within the margin. Agreement between methods doesn't show that they're right.", "quantities": [{"quantity": "the threshold at 0 K of dissociative attachment, with the electron on what is lost, in eV", "methods_and_checks": ["A threshold is the least energy that an electron has to bring for the parts at rest, with no barrier or resonance calculated, and a negative one means that the step gives out energy. Single points in PySCF, in a triple-zeta basis with diffuse functions (quadruple zeta for CCSD(T)), on ωB97X-D3(BJ) structures, with a shared spin–orbit shift and, unless the value is vertical, zero-point energy. A member may never have been made. Each ion has the lowest form that any start reached. Other isomers weren't searched for, and may lie lower. Thresholds of attachment aren't checked against measurements."], "members": [{"member": "e⁻ + SiH3(OH) → SiH2(OH) + H⁻ (X = H)", "ωB97M-V": 3.19, "PBE0-D3(BJ)": 3.14, "r²SCAN-D4": 3.05, "B2GP-PLYP-D3(BJ)": 3.34, "CCSD(T)": 3.22}, {"member": "e⁻ + SiMe3(OH) → SiMe2(OH) + CH3⁻ (X = Me)", "ωB97M-V": 4.0, "PBE0-D3(BJ)": 3.89, "r²SCAN-D4": 3.78, "B2GP-PLYP-D3(BJ)": 3.93, "CCSD(T)": 3.93}, {"member": "e⁻ + SiF3(OH) → SiF2(OH) + F⁻ (X = F)", "ωB97M-V": 3.71, "PBE0-D3(BJ)": 3.54, "r²SCAN-D4": 3.56, "B2GP-PLYP-D3(BJ)": 3.61, "CCSD(T)": 3.76}, {"member": "e⁻ + SiCl3(OH) → SiCl2(OH) + Cl⁻ (X = Cl)", "ωB97M-V": 1.28, "PBE0-D3(BJ)": 1.16, "r²SCAN-D4": 1.09, "B2GP-PLYP-D3(BJ)": 1.21, "CCSD(T)": 1.29}, {"member": "e⁻ + Si(NMe2)3(OH) → Si(NMe2)2(OH) + NMe2⁻ (X = NMe2, dimethylamido)", "ωB97M-V": 3.89, "PBE0-D3(BJ)": 3.64, "r²SCAN-D4": 3.47, "B2GP-PLYP-D3(BJ)": 3.78}, {"member": "e⁻ + Si(OH)(OMe)3 → Si(OH)(OMe)2 + OCH3⁻ (X = OMe, methoxo)", "ωB97M-V": 3.88, "PBE0-D3(BJ)": 3.63, "r²SCAN-D4": 3.56, "B2GP-PLYP-D3(BJ)": 3.81, "CCSD(T)": 3.88}, {"member": "e⁻ + Si(OH)(OEt)3 → Si(OH)(OEt)2 + OEt⁻ (X = OEt, ethoxo)", "ωB97M-V": 3.8, "PBE0-D3(BJ)": 3.54, "r²SCAN-D4": 3.45, "B2GP-PLYP-D3(BJ)": 3.7}, {"member": "e⁻ + Si(OH)(OtBu)3 → Si(OH)(OtBu)2 + OtBu⁻ (X = OtBu, tert-butoxo)", "ωB97M-V": 3.76, "PBE0-D3(BJ)": 3.48, "r²SCAN-D4": 3.37, "B2GP-PLYP-D3(BJ)": 3.63}], "agreement": {"margin": 0.05, "all methods": {"on_each_member's_sign": {"agree": 8, "disagree": 0}, "on_each_pair's_order": {"agree": 20, "disagree": 2, "too_close_to_tell": 6}}, "PBE0-D3(BJ) against ωB97M-V": {"on_each_member's_sign": {"agree": 8, "disagree": 0}, "on_each_pair's_order": {"agree": 24, "disagree": 0, "too_close_to_tell": 4}, "mean_difference": -0.186, "mean_absolute_difference_as_percent_of_the_mean_size": 5.4, "mean_absolute_difference_in_changes_between_members_as_percent_of_their_mean_size": 12.3}, "r²SCAN-D4 against ωB97M-V": {"on_each_member's_sign": {"agree": 8, "disagree": 0}, "on_each_pair's_order": {"agree": 21, "disagree": 2, "too_close_to_tell": 5}, "mean_difference": -0.272, "mean_absolute_difference_as_percent_of_the_mean_size": 7.9, "mean_absolute_difference_in_changes_between_members_as_percent_of_their_mean_size": 16.2}, "B2GP-PLYP-D3(BJ) against ωB97M-V": {"on_each_member's_sign": {"agree": 8, "disagree": 0}, "on_each_pair's_order": {"agree": 25, "disagree": 0, "too_close_to_tell": 3}, "mean_difference": -0.0625, "mean_absolute_difference_as_percent_of_the_mean_size": 2.9, "mean_absolute_difference_in_changes_between_members_as_percent_of_their_mean_size": 9.9}, "CCSD(T) against ωB97M-V": {"on_each_member's_sign": {"agree": 5, "disagree": 0}, "on_each_pair's_order": {"agree": 9, "disagree": 0, "too_close_to_tell": 1}, "mean_difference": 0.004, "mean_absolute_difference_as_percent_of_the_mean_size": 1.0, "mean_absolute_difference_in_changes_between_members_as_percent_of_their_mean_size": 4.4}}}, {"quantity": "the threshold at 0 K of dissociative ionisation, in eV", "methods_and_checks": ["A threshold is the least energy that an electron has to bring for the parts at rest, with no barrier or resonance calculated, and a negative one means that the step gives out energy. Single points in PySCF, in a triple-zeta basis with diffuse functions (quadruple zeta for CCSD(T)), on ωB97X-D3(BJ) structures, with a shared spin–orbit shift and, unless the value is vertical, zero-point energy. A member may never have been made. Each ion has the lowest form that any start reached. Other isomers weren't searched for, and may lie lower. The check that follows covers only the members that are marked as within it. On 16 measured thresholds of dissociative ionisation (of halomethanes, three hydrides and three carbonyls), ωB97M-V is off by a mean of 0.25 eV (2.1%), which passes the limit of 3% that was set beforehand, as do its trends."], "members": [{"member": "e⁻ + SiH3(OH) → SiH2(OH)⁺ + H + 2 e⁻ (X = H)", "ωB97M-V": 11.12, "PBE0-D3(BJ)": 11.13, "r²SCAN-D4": 11.2, "B2GP-PLYP-D3(BJ)": 11.08, "CCSD(T)": 11.22}, {"member": "e⁻ + SiMe3(OH) → SiMe2(OH)⁺ + CH3 + 2 e⁻ (X = Me)", "ωB97M-V": 10.07, "PBE0-D3(BJ)": 10.04, "r²SCAN-D4": 9.92, "B2GP-PLYP-D3(BJ)": 10.0, "CCSD(T)": 10.17}, {"member": "e⁻ + SiF3(OH) → SiF2(OH)⁺ + F + 2 e⁻ (X = F)", "ωB97M-V": 15.15, "PBE0-D3(BJ)": 15.1, "r²SCAN-D4": 15.21, "B2GP-PLYP-D3(BJ)": 15.17, "CCSD(T)": 15.3}, {"member": "e⁻ + SiCl3(OH) → SiCl2(OH)⁺ + Cl + 2 e⁻ (X = Cl)", "ωB97M-V": 12.26, "PBE0-D3(BJ)": 12.28, "r²SCAN-D4": 12.29, "B2GP-PLYP-D3(BJ)": 12.19, "CCSD(T)": 12.29}, {"member": "e⁻ + Si(NMe2)3(OH) → Si(NMe2)2(OH)⁺ + NMe2 + 2 e⁻ (X = NMe2, dimethylamido)", "ωB97M-V": 9.64, "PBE0-D3(BJ)": 9.53, "r²SCAN-D4": 9.4, "B2GP-PLYP-D3(BJ)": 9.58}, {"member": "e⁻ + Si(OH)(OMe)3 → Si(OH)(OMe)2⁺ + OCH3 + 2 e⁻ (X = OMe, methoxo)", "ωB97M-V": 11.49, "PBE0-D3(BJ)": 11.37, "r²SCAN-D4": 11.36, "B2GP-PLYP-D3(BJ)": 11.49, "CCSD(T)": 11.65}, {"member": "e⁻ + Si(OH)(OEt)3 → Si(OH)(OEt)2⁺ + OEt + 2 e⁻ (X = OEt, ethoxo)", "note": "OEt keeps 1 imaginary mode, of up to 64i cm⁻¹, which pushing the atoms that way didn't remove.", "ωB97M-V": 11.28, "PBE0-D3(BJ)": 11.13, "r²SCAN-D4": 11.11, "B2GP-PLYP-D3(BJ)": 11.28}, {"member": "e⁻ + Si(OH)(OtBu)3 → Si(OH)(OtBu)2⁺ + OtBu + 2 e⁻ (X = OtBu, tert-butoxo)", "ωB97M-V": 11.12, "PBE0-D3(BJ)": 10.93, "r²SCAN-D4": 10.9, "B2GP-PLYP-D3(BJ)": 11.09}], "agreement": {"margin": 0.05, "all methods": {"on_each_member's_sign": {"agree": 8, "disagree": 0}, "on_each_pair's_order": {"agree": 26, "disagree": 1, "too_close_to_tell": 1}}, "PBE0-D3(BJ) against ωB97M-V": {"on_each_member's_sign": {"agree": 8, "disagree": 0}, "on_each_pair's_order": {"agree": 26, "disagree": 0, "too_close_to_tell": 2}, "mean_difference": -0.0775, "mean_absolute_difference_as_percent_of_the_mean_size": 0.7, "mean_absolute_difference_in_changes_between_members_as_percent_of_their_mean_size": 5.1}, "r²SCAN-D4 against ωB97M-V": {"on_each_member's_sign": {"agree": 8, "disagree": 0}, "on_each_pair's_order": {"agree": 26, "disagree": 1, "too_close_to_tell": 1}, "mean_difference": -0.0925, "mean_absolute_difference_as_percent_of_the_mean_size": 1.2, "mean_absolute_difference_in_changes_between_members_as_percent_of_their_mean_size": 8.4}, "B2GP-PLYP-D3(BJ) against ωB97M-V": {"on_each_member's_sign": {"agree": 8, "disagree": 0}, "on_each_pair's_order": {"agree": 27, "disagree": 0, "too_close_to_tell": 1}, "mean_difference": -0.0312, "mean_absolute_difference_as_percent_of_the_mean_size": 0.3, "mean_absolute_difference_in_changes_between_members_as_percent_of_their_mean_size": 2.3}, "CCSD(T) against ωB97M-V": {"on_each_member's_sign": {"agree": 5, "disagree": 0}, "on_each_pair's_order": {"agree": 10, "disagree": 0}, "mean_difference": 0.108, "mean_absolute_difference_as_percent_of_the_mean_size": 0.9, "mean_absolute_difference_in_changes_between_members_as_percent_of_their_mean_size": 2.7}}}, {"quantity": "the threshold at 0 K of dissociative attachment, with the electron on what remains, in eV", "methods_and_checks": ["A threshold is the least energy that an electron has to bring for the parts at rest, with no barrier or resonance calculated, and a negative one means that the step gives out energy. Single points in PySCF, in a triple-zeta basis with diffuse functions (quadruple zeta for CCSD(T)), on ωB97X-D3(BJ) structures, with a shared spin–orbit shift and, unless the value is vertical, zero-point energy. A member may never have been made. Each ion has the lowest form that any start reached. Other isomers weren't searched for, and may lie lower. Thresholds of attachment aren't checked against measurements."], "members": [{"member": "e⁻ + SiH3(OH) → SiH2(OH)⁻ + H (X = H)", "ωB97M-V": 2.71, "PBE0-D3(BJ)": 2.65, "r²SCAN-D4": 2.73, "B2GP-PLYP-D3(BJ)": 2.81, "CCSD(T)": 2.78}, {"member": "e⁻ + SiMe3(OH) → SiMe2(OH)⁻ + CH3 (X = Me)", "ωB97M-V": 3.05, "PBE0-D3(BJ)": 3.04, "r²SCAN-D4": 2.92, "B2GP-PLYP-D3(BJ)": 3.04, "CCSD(T)": 3.0}, {"member": "e⁻ + SiF3(OH) → SiF2(OH)⁻ + F (X = F)", "ωB97M-V": 4.87, "PBE0-D3(BJ)": 4.85, "r²SCAN-D4": 5.06, "B2GP-PLYP-D3(BJ)": 5.02, "CCSD(T)": 5.07}, {"member": "e⁻ + SiCl3(OH) → SiCl2(OH)⁻ + Cl (X = Cl)", "ωB97M-V": 2.18, "PBE0-D3(BJ)": 2.24, "r²SCAN-D4": 2.34, "B2GP-PLYP-D3(BJ)": 2.23, "CCSD(T)": 2.24}, {"member": "e⁻ + Si(NMe2)3(OH) → Si(NMe2)2(OH)⁻ + NMe2 (X = NMe2, dimethylamido)", "ωB97M-V": 3.15, "PBE0-D3(BJ)": 3.08, "r²SCAN-D4": 2.95, "B2GP-PLYP-D3(BJ)": 3.25}, {"member": "e⁻ + Si(OH)(OMe)3 → Si(OH)(OMe)2⁻ + OCH3 (X = OMe, methoxo)", "ωB97M-V": 3.81, "PBE0-D3(BJ)": 3.72, "r²SCAN-D4": 3.76, "B2GP-PLYP-D3(BJ)": 4.01, "CCSD(T)": 3.99}, {"member": "e⁻ + Si(OH)(OEt)3 → Si(OH)(OEt)2⁻ + OEt (X = OEt, ethoxo)", "note": "OEt keeps 1 imaginary mode, of up to 64i cm⁻¹, which pushing the atoms that way didn't remove.", "ωB97M-V": 3.78, "PBE0-D3(BJ)": 3.69, "r²SCAN-D4": 3.72, "B2GP-PLYP-D3(BJ)": 3.98}, {"member": "e⁻ + Si(OH)(OtBu)3 → Si(OH)(OtBu)2⁻ + OtBu (X = OtBu, tert-butoxo)", "ωB97M-V": 4.09, "PBE0-D3(BJ)": 3.96, "r²SCAN-D4": 3.97, "B2GP-PLYP-D3(BJ)": 4.25}], "agreement": {"margin": 0.05, "all methods": {"on_each_member's_sign": {"agree": 8, "disagree": 0}, "on_each_pair's_order": {"agree": 26, "disagree": 0, "too_close_to_tell": 2}}, "PBE0-D3(BJ) against ωB97M-V": {"on_each_member's_sign": {"agree": 8, "disagree": 0}, "on_each_pair's_order": {"agree": 26, "disagree": 0, "too_close_to_tell": 2}, "mean_difference": -0.0512, "mean_absolute_difference_as_percent_of_the_mean_size": 1.9, "mean_absolute_difference_in_changes_between_members_as_percent_of_their_mean_size": 6.8}, "r²SCAN-D4 against ωB97M-V": {"on_each_member's_sign": {"agree": 8, "disagree": 0}, "on_each_pair's_order": {"agree": 26, "disagree": 0, "too_close_to_tell": 2}, "mean_difference": -0.0237, "mean_absolute_difference_as_percent_of_the_mean_size": 3.4, "mean_absolute_difference_in_changes_between_members_as_percent_of_their_mean_size": 16.1}, "B2GP-PLYP-D3(BJ) against ωB97M-V": {"on_each_member's_sign": {"agree": 8, "disagree": 0}, "on_each_pair's_order": {"agree": 27, "disagree": 0, "too_close_to_tell": 1}, "mean_difference": 0.119, "mean_absolute_difference_as_percent_of_the_mean_size": 3.5, "mean_absolute_difference_in_changes_between_members_as_percent_of_their_mean_size": 8.6}, "CCSD(T) against ωB97M-V": {"on_each_member's_sign": {"agree": 5, "disagree": 0}, "on_each_pair's_order": {"agree": 10, "disagree": 0}, "mean_difference": 0.092, "mean_absolute_difference_as_percent_of_the_mean_size": 3.4, "mean_absolute_difference_in_changes_between_members_as_percent_of_their_mean_size": 9.6}}}]}